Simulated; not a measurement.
{"formula": "Li4Be3(PO4)3I", "space_group": "P-43n", "property": "band gap under pressure", "method": {"name": "r²SCAN, from cells of slightly less and more volume with the shape and atoms relaxed, at 0 K", "program": "dft", "known_error": "In our tests of r²SCAN on nine mostly stiff crystals without moments, the gap's dE/d ln V was on average 1.0 eV from the measured one and its dE/dP 7 meV per GPa, though a soft crystal's error per GPa can be many times that."}, "notes": ["The slopes leave out spin–orbit coupling, which can change them.", "The remaining notes are on the crystal's structure and ground state.", "The gap in r²SCAN is typically 20 to 30% too narrow, by our tests.", "With spin–orbit coupling a gap in r²SCAN is usually too narrow, so it needn't be nearer the real one than the gap without."], "caution": "The crystal's structure or ground state is in some doubt; see the notes after the results.", "structure": {"cell": {"a": 8.154}, "sites": [["Li", "8e", 0.195, 0.195, 0.195], ["Be", "6c", 0.25, 0.5, 0], ["P", "6d", 0.25, 0, 0.5], ["O", "24i", 0.0759, 0.3622, 0.646], ["I", "2a", 0, 0, 0]], "relaxed_in": "r²SCAN", "starting_structure": "a calculated one from the Materials Project"}, "values": {"gap_slope_with_pressure_meV_per_GPa": 72.3, "gap_slope_with_log_volume_eV": -5.38, "least_direct_gap_slope_with_log_volume_eV": -5.38, "hydrostatic_bulk_modulus_GPa": 74.4}, "ground_state": {"method": "r²SCAN", "program": "dft", "energy_above_hull_meV_per_atom": 0, "band_gap_eV": 6.11, "band_gap_with_spin_orbit_eV": 5.85, "magnetic_order": "none"}, "notes_on_the_results": {"notes": ["With 2% less and more volume (steps of 0.02 in ln V), and the shape and atoms relaxed, the pressure changes by +1.55 and −1.42 GPa, which is a bulk modulus of 74.4 GPa.", "The r²SCAN gap changes by +107 meV when squeezed and by −108 meV when stretched, so dE/d ln V is −5.38 eV and dE/dP is 72.3 meV per GPa.", "The gap stays direct, so the least direct gap has nearly the same slope.", "The remaining notes are on the crystal's structure and ground state.", "The competing phase LiI in space group P6_3mc has its ions in tetrahedra, and isn't the usual form, which is rock salt."]}, "run_times": {"this_property": ["r²SCAN relaxation in a fixed cell, 3 runs (46 atoms, 5×5×5 k-mesh): from 31 s (4 steps) to 52 s (5 steps) on 16 vCPUs (Intel Xeon), summing to 2.1 min.", "r²SCAN single point with band energies, 5 runs (46 atoms, 3×3×3 k-mesh, bands at 6 k-points): 10 to 39 s each on 16 vCPUs (Intel Xeon), summing to 91 s.", "Together these used 59 vCPU-minutes."]}}